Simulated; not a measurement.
{"formula": "Y2Al", "space_group": "Cmcm", "property": "relaxed structure and formation energy", "method": {"name": "r²SCAN", "program": "dft", "known_error": "On alloys and other crystals with few anions or none in our tests, it missed measured formation enthalpies by 0.05 eV per atom and volumes by 1.5% on average. Its competing phases and elements may have used any of our builds. Put on one zero, their energies agreed within 0.13 meV per atom in nine of ten, but about one magnetic run in fifty ended in another state."}, "notes": ["A learned potential took the relaxation's first steps, and DFT finished it. No distortion of lower symmetry was looked for, except any that an order of spins or orbitals brings, so the crystal may be unstable against one.", "The hull is built from a list of measured and predicted phases of these elements, in the same method. Most of those were relaxed by a learned potential and then loosely by DFT, which in a few left the potential's cell as it was.", "In our tests the cohesive energies of 22 transition metals missed by 0.4 eV per atom on average, and a compound carries its elements' errors in proportion.", "The states at the Fermi level are averaged over about 0.1 eV.", "A label such as Y1 counts that element's sites, in the structure's order.", "The formation energy is relative to hcp Y (ferromagnetic in r²SCAN, unlike the real metal; the moments lower that metal by about 40 meV per Y atom) and fcc Al."], "values": {"formation_energy_eV_per_atom": -0.289, "energy_above_hull_meV_per_atom": 47, "cohesive_energy_eV_per_atom": 4.23, "band_gap_eV": 0.0, "states_at_fermi_level_per_eV_per_atom": 0.8, "unenhanced_sommerfeld_coefficient_mJ_per_K2_per_mol_of_atoms": 1.9, "density_g_per_cm3": 4.26, "volume_Å3_per_atom": 26.62, "magnetic_order": "none", "dimensions_of_bonding": 3, "is_polar": false, "nearest_neighbours_Å": {"Y–Al": 3.08}, "neighbours": {"Y1": "6 Al (2 at 3.16 and 4 at 3.20 Å) and 8 Y (2 at 3.55, 2 at 3.64 and 4 at 3.75 Å)", "Y2": "2 Al at 3.08 Å and 10 Y (4 at 3.30, 2 at 3.55 and 4 at 3.75 Å)", "Al": "8 Y (2 at 3.08, 2 at 3.16 and 4 at 3.20 Å)"}, "shortest_distances_of_other_pairs_Å": {"Al–Al": 3.61}, "lowest_mixture_of_other_formulas": [{"formula": "Y3Al2", "space_group": "I4/mcm", "share_of_atoms": 0.833, "formation_energy_eV_per_atom": -0.4, "structure_is_by_analogy": true}, {"formula": "Y", "share_of_atoms": 0.167}], "energy_above_that_mixture_meV_per_atom": 44}, "measured": ["Measured on Y2Al (Pnma): density 4.344 g/cm³ (X-ray density)."], "structure": {"cell": {"a": 3.754, "b": 16.453, "c": 5.173}, "sites": [["Y", "4c", 0, 0.0778, 0.25], ["Y", "4c", 0, 0.7748, 0.25], ["Al", "4c", 0, 0.4233, 0.25]], "relaxed_in": "r²SCAN", "before_relaxation": {"source": "a calculated one from the Alexandria database", "space_group": "Cmcm", "cell": {"a": 3.71, "b": 16.54, "c": 5.18}, "sites": [["Y", "4c", 0, 0.0796, 0.25], ["Y", "4c", 0, 0.7764, 0.25], ["Al", "4c", 0, 0.4265, 0.25]]}}, "notes_on_the_results": {"notes": ["The crystal lies 47 meV per atom above another structure of this formula, one from the Materials Project in space group Pnma. That structure has a formation energy of −0.336 eV per atom and 26.8 Å³ per atom, and is listed with 12 atoms in its primitive cell. On its own mesh of k-points, that structure's gap is zero in r²SCAN. The Materials Project or the COD lists a sample in that space group.", "No lower state came from starting with parallel or opposed spins."]}, "run_times": {"relaxation_and_ground_state": ["The learned potential PET-MAD, first guess at the structure, which DFT may not use (6 atoms): 11 s on 4 vCPUs (AMD EPYC).", "r²SCAN single point, 12 runs (6 atoms): from 8 s (60 k-points, spin-polarised) to 53 s (288 k-points, spin-polarised, light settings) on 4 vCPUs (Intel Xeon), summing to 4.7 min.", "r²SCAN single point, 4 runs (12 atoms, 144 k-points, spin-polarised, light settings): 5 to 18 s each on 16 vCPUs, summing to 40 s.", "r²SCAN relaxation (6 atoms, 240 k-points, 5 steps): 14 s on 4 vCPUs (Intel Xeon).", "r²SCAN single point with band energies (6 atoms, 288 k-points, bands at 239 k-points): 11 s on 16 vCPUs (Intel Xeon).", "Together these used 34 vCPU-minutes."]}}